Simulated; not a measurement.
{"formula": "C30H22N4O8", "space_group": "P-1", "property": "refractive index and optical absorption", "method": {"name": "r²SCAN+rVV10 by independent particles, moved to HSE06's gap, without excitons, local fields, phonons or spin–orbit coupling", "program": "dft", "known_error": "In our tests on three crystals of molecules or rare-gas atoms the refractive index was 6 to 9% too high, partly because their relaxed cells are denser than the measured ones."}, "notes": ["Local fields, which are strong in a molecule or a molecular ion, would lower the index most along its bonds, and can halve the birefringence, though they hardly changed a carbonate's.", "The onsets rest on HSE06's gap, which is too narrow in such crystals, and leave out excitons, which lower a real edge and so take back much of that error, or reverse it. In our two tests, that gap lay 0.3 and 0.4 eV above the measured edge of absorption.", "Coordinates of k are in the reciprocal axes of the conventional cell.", "The remaining notes are on the crystal's structure and ground state.", "In a crystal of molecules, the gap in r²SCAN+rVV10 was typically 35 to 45% narrower than by G₀W₀ in our tests."], "structure": {"cell": {"a": 7.255, "b": 9.315, "c": 9.998, "alpha": 66.59, "beta": 73.66, "gamma": 78.54}, "sites": [["C", "2i", 0.0875, 0.0787, 0.351], ["C", "2i", 0.11, 0.9404, 0.6087], ["C", "2i", 0.1343, 0.7828, 0.2138], ["C", "2i", 0.1537, 0.6933, 0.3577], ["C", "2i", 0.1744, 0.1763, 0.193], ["C", "2i", 0.1965, 0.0187, 0.4595], ["C", "2i", 0.2023, 0.5029, 0.6604], ["C", "2i", 0.226, 0.4097, 0.803], ["C", "2i", 0.2261, 0.8831, 0.7273], ["C", "2i", 0.2539, 0.5428, 0.3902], ["C", "2i", 0.277, 0.4459, 0.5439], ["C", "2i", 0.3043, 0.5823, 0.1308], ["C", "2i", 0.3291, 0.4875, 0.2723], ["C", "2i", 0.3736, 0.2942, 0.5792], ["C", "2i", 0.3902, 0.2085, 0.7256], ["H", "2i", 0.0573, 0.8994, 0.1826], ["H", "2i", 0.0895, 0.7433, 0.4431], ["H", "2i", 0.1238, 0.6177, 0.6454], ["H", "2i", 0.1673, 0.4504, 0.8955], ["H", "2i", 0.1918, 0.7992, 0.9904], ["H", "2i", 0.3236, 0.1685, 0.0029], ["H", "2i", 0.3485, 0.0363, 0.4286], ["H", "2i", 0.3542, 0.545, 0.0361], ["H", "2i", 0.4073, 0.3723, 0.2877], ["H", "2i", 0.4392, 0.242, 0.4951], ["H", "2i", 0.4637, 0.0905, 0.7565], ["O", "2i", 0.1259, 0.3174, 0.1439], ["O", "2i", 0.1331, 0.8964, 0.8511], ["O", "2i", 0.303, 0.0993, 0.1175], ["O", "2i", 0.3979, 0.831, 0.6976], ["N", "2i", 0.2111, 0.7262, 0.104], ["N", "2i", 0.3187, 0.2649, 0.8358]], "relaxed_in": "r²SCAN+rVV10", "starting_structure": "a measured one from the Crystallography Open Database"}, "values": {"refractive_index_at_long_wavelengths": 1.81, "electronic_permittivity": 3.27, "refractive_index_at_589_nm": 1.86, "refractive_index_at_589_nm_by_polarisation": {"at 32° from a": 1.6, "at 43° from b": 1.89, "at 32° from c": 2.06}, "birefringence_at_long_wavelengths": 0.404, "birefringence_at_589_nm": 0.457, "abbe_number": 21, "onset_of_direct_absorption_at_1_per_μm_eV": 4.22, "onset_above_band_gap_eV": 0.66, "onset_of_direct_absorption_at_10_per_μm_eV": 4.55, "direct_absorption_at_589_nm_per_μm": 0, "efficiency_of_an_ideal_solar_cell_0.5_μm_thick_by_direct_absorption_percent": 0.2}, "ground_state": {"method": "r²SCAN+rVV10", "program": "dft", "energy_above_hull_meV_per_atom": 215, "magnetic_order": "none"}, "notes_on_the_results": {"notes": ["Every transition is moved up by 1.09 eV, which makes the least direct gap 3.59 eV, as in HSE06. The band gap in HSE06 is 3.56 eV, and without phonons nothing is absorbed between the two.", "The transition across r²SCAN+rVV10's least direct gap, at the zone-boundary point k = (0.5, 0.5, 0), is forbidden or nearly so: its Kane energy 2|p|²/m is under 0.01 eV. The first transition at that point whose mean Kane energy is 1 eV or more lies 1.14 eV higher.", "Direct absorption that is under 1 per μm, but can still matter in a thick piece, begins at the least direct gap of 3.59 eV.", "Some polarisation reaches 1 per μm at 4.20 eV, and at 4.55 eV all of them do, a spread of 0.35 eV. The first polarisation lies at 13° from c and the last at 12° from a, 76° apart. In between, the strongest absorption falls back to 0.82 per μm, at 4.32 eV.", "Up to 11 eV, the mean ε₂, smoothed by 0.1 eV, has 5 peaks, of which the lowest in energy and the most prominent are 4.6 at 4.8 eV, 3.5 at 5.4 eV, 3.2 at 6.6 eV and 2.0 at 8.1 eV."]}, "run_times": {"this_property": ["HSE06 single point with band energies (64 atoms, 24 k-points, bands at 4 k-points): 28 s on 32 vCPUs (AMD EPYC).", "r²SCAN+rVV10 single point with independent-particle optics (64 atoms, 36 k-points, 253 bands, k·p interpolation between the k-points): 47 s on 16 vCPUs (Intel Xeon).", "r²SCAN+rVV10 single point with independent-particle optics (64 atoms, 36 k-points, 1 k-point for the optics, 88 empty bands): 38 s on 16 vCPUs (AMD EPYC).", "Together these used 38 vCPU-minutes."]}}